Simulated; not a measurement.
{"material": "amorphous SiO₂/largely crystalline HfO₂ with an oxide layer of 75% Ti and 25% Be", "family": "dipole layers between amorphous silica and largely crystalline hafnia", "design": {"dopant": "Ti", "codopant": "Be", "share": 25}, "added_cations_1e14_per_cm2": {"Be": 1.81, "Ti": 5.44}, "method": "Learned potentials made this structure. NEP89 quenched the two films, and PET-MAD relaxed them, and then, with every mass set to 25 u, melted the middle of the stack at 5000 K, held it at 3200 K for 4.5 ps, cooled it to 1400 K in 9 ps and then to 100 K, and relaxed it. r²SCAN at 500 eV (PAW, Γ point, dipole correction) then relaxed it for up to 12 steps, towards 0.12 eV/Å. Atoms tagged 0 stayed where the potentials put them, and those tagged 2 moved as one body. The undoped stacks' and crystalline oxides' values were calculated beforehand in the DFT code, with the same PAW files. A threshold shift is the vacuum step of a blank, which is the same stack with a layer of HfO₂, less this stack's.", "check_against_measurements": "This method missed its check: for six elements, differences between mean shifts were 0.32 V off, where 0.25 was allowed and predicting no change gives 0.44. That supports a large change's direction, and not its size. The other quantities are unchecked. No measured shift was compared for Be. Measured with Ti alone, in other stacks: about +0.25 V for 1 nm of its oxide (Maeng et al., Applied Physics Letters 96, 082905, 2010).", "limits": "There is no silicon channel, gate metal or fixed charge, and the layer was put at the interface by hand. The potentials have no explicit long-range electrostatics. PET-MAD's energies favour large dipoles more than r²SCAN's do, so it probably exaggerates differences between layers. The slab's free faces can set its gap. The melt's height is fixed by an assumed volume for each oxide, which the added thickness mostly repeats.", "note": "This is one small glass. Its step scatters from glass to glass by 0.6 to 1.2 V, depending on the layer, so only the mean of many is a prediction. A state's shares are as the DFT code divides it among the atoms, and another division would give other shares.", "zero_of_the_shifts": "The blank only adds HfO₂ to HfO₂, which should shift nothing, yet its vacuum step lies 0.26 ± 0.05 V from that of the stack with no layer, for an unknown cause. So the zero of these shifts is unsure by about that much, and those from the blank were mostly more negative than the measured ones. This layer's mean shift is negative from the blank and positive from the stack with no layer, so the calculation doesn't show which way it moves a threshold.", "threshold_shift_of_all_cells_V": {"mean": -0.066, "standard_error": 0.066, "cells": 126, "mean_from_the_stack_with_no_layer": 0.199}, "r2SCAN": {"vacuum_step_hafnia_less_silica_eV": -0.996, "slab_gap_eV": 3.108, "highest_filled_state_shares": {"Si": 0.01, "O": 0.93, "Hf": 0.02, "Ti": 0.0, "Be": 0.04}, "lowest_empty_state_shares": {"Si": 0.0, "O": 0.2, "Hf": 0.05, "Ti": 0.74, "Be": 0.0}, "threshold_shift_V": -0.27, "largest_force_left_eV_per_angstrom": 0.109, "dopants": {"Be": {"effective_coordination_number": 3.32, "oxygen_bond_angstrom": 1.59, "share_of_its_oxygens_on_Si": 0.17, "share_of_its_oxygens_on_Hf": 0.83}, "Ti": {"effective_coordination_number": 4.62, "oxygen_bond_angstrom": 1.876, "share_of_its_oxygens_on_Si": 0.14, "share_of_its_oxygens_on_Hf": 0.71}}, "Si_O_Si_bridges": 45, "oxygens_on_one_Si": 6, "O_O_bonds": 0}, "structure_from_the_learned_potentials": {"cell_angstrom": [10.5, 10.5, 28.0], "elements": "Si O Si O O O O O O Si O O Si O O O Si O O O Si O O O Si O O O O O Si O Si Si Si Si Si Si O O O O O Si Si O O O Si O O Si O Si Si O O Si O Si O O O O Si O O O O O Si O O O O Hf O O O O Hf O O Hf O Hf Hf O O O O O Hf O Hf O Hf O Hf Hf Hf O Hf O Hf O Hf O Hf O O Hf O O Hf O Hf O O O O O O Hf Hf Hf Hf O O O O Hf O O O O O O O O O Hf O O O Ti O O O O Ti O Ti O O O Ti O O O O Be Ti O Ti Be", "tags": "1101011001111011100000001111101011110001110010010010100110011011100100011222211212221212111121121112121222112221121122111211122112222222111122121111111111111111111111", "positions_angstrom": [[9.752, 4.862, 11.944], [8.197, 4.578, 11.471], [9.562, 9.841, 6.313], [10.074, 8.262, 11.618], [8.583, 8.67, 5.705], [0.202, 3.54, 11.9], [2.878, 4.18, 11.621], [3.155, 3.699, 7.868], [9.185, 4.072, 5.608], [3.844, 5.43, 11.256], [1.818, 10.355, 9.987], [2.109, 1.786, 11.785], [7.859, 7.43, 9.329], [2.905, 9.26, 7.601], [3.994, 8.917, 9.899], [6.161, 3.595, 9.87], [2.519, 9.071, 9.218], [1.441, 1.63, 7.304], [7.373, 2.01, 5.788], [2.531, 6.176, 7.318], [7.741, 3.559, 6.239], [5.068, 5.57, 7.598], [2.299, 7.861, 5.377], [6.284, 1.317, 8.059], [1.915, 0.22, 11.591], [1.383, 3.054, 9.621], [0.715, 10.264, 12.554], [7.144, 6.025, 9.643], [5.477, 0.397, 10.986], [8.574, 0.166, 7.33], [7.082, 8.617, 11.986], [7.752, 3.458, 7.895], [4.541, 9.603, 11.27], [6.989, 2.464, 9.026], [6.786, 4.857, 10.687], [6.868, 0.975, 11.645], [7.122, 0.737, 6.803], [2.515, 6.272, 5.7], [0.587, 4.054, 7.324], [3.244, 9.98, 12.156], [6.592, 1.867, 12.951], [5.485, 5.311, 11.643], [2.121, 0.061, 5.4], [1.067, 1.28, 5.735], [0.106, 7.364, 10.368], [4.037, 5.784, 5.224], [10.129, 0.573, 5.4], [0.11, 5.847, 10.952], [3.575, 5.255, 8.152], [0.416, 9.106, 6.825], [4.933, 3.99, 16.029], [7.108, 8.424, 6.404], [1.5, 7.844, 9.656], [5.492, 5.781, 6.037], [1.964, 9.177, 6.275], [7.418, 8.497, 10.429], [5.453, 8.596, 12.147], [1.657, 3.068, 8.04], [7.347, 8.009, 7.963], [1.634, 3.201, 11.215], [9.466, 7.363, 9.226], [6.373, 9.893, 6.244], [3.296, 6.742, 12.01], [3.643, 5.662, 9.686], [0.101, 8.848, 13.056], [0.985, 2.749, 5.026], [1.237, 5.369, 5.152], [7.634, 1.638, 10.326], [6.233, 7.219, 5.771], [6.572, 4.59, 5.711], [0.334, 4.105, 5.723], [7.503, 7.347, 12.865], [1.4, 10.081, 15.427], [2.415, 8.184, 21.154], [0.652, 3.25, 22.969], [4.164, 7.07, 21.44], [5.91, 5.664, 20.955], [0.732, 1.614, 19.286], [4.591, 0.946, 14.821], [7.668, 0.444, 22.906], [4.223, 2.878, 17.663], [4.16, 3.254, 22.967], [0.658, 0.441, 22.912], [4.158, 1.819, 21.442], [8.704, 1.168, 14.651], [0.664, 7.067, 21.447], [9.605, 6.246, 18.354], [7.656, 3.253, 22.965], [6.56, 4.575, 17.909], [0.799, 6.911, 19.261], [2.553, 9.012, 17.379], [5.89, 7.327, 17.851], [9.406, 4.403, 22.542], [6.936, 4.689, 14.208], [5.878, 0.376, 18.78], [2.402, 0.407, 20.957], [9.204, 0.464, 18.808], [4.157, 9.563, 19.238], [0.095, 5.228, 15.219], [2.406, 4.402, 22.542], [2.321, 0.104, 18.87], [5.908, 2.935, 21.147], [6.564, 1.416, 14.929], [4.156, 5.694, 22.908], [0.654, 1.817, 21.44], [4.17, 8.502, 22.969], [0.519, 8.745, 16.576], [0.02, 3.279, 15.672], [5.909, 4.404, 22.536], [7.664, 8.503, 22.967], [5.914, 8.187, 21.145], [7.148, 8.496, 16.657], [9.63, 1.568, 17.21], [9.407, 5.663, 20.961], [2.405, 5.519, 18.739], [3.596, 8.468, 14.568], [9.417, 9.655, 22.538], [9.418, 8.185, 21.154], [4.485, 6.063, 14.352], [7.672, 2.92, 15.929], [0.401, 9.761, 18.363], [0.669, 8.5, 22.974], [5.731, 1.594, 17.208], [3.404, 10.109, 15.586], [0.814, 2.747, 17.5], [7.659, 1.819, 21.436], [5.917, 9.652, 22.537], [7.754, 6.523, 19.302], [0.459, 4.49, 18.463], [5.911, 0.41, 20.955], [7.655, 5.696, 22.914], [7.664, 7.07, 21.441], [4.161, 0.444, 22.91], [2.405, 2.931, 21.157], [9.412, 0.41, 20.95], [2.4, 5.659, 20.959], [7.16, 9.889, 15.197], [5.132, 9.465, 16.912], [4.15, 1.601, 19.323], [8.911, 5.268, 16.591], [0.658, 5.692, 22.919], [2.415, 9.652, 22.542], [7.579, 1.553, 19.37], [9.406, 2.937, 21.149], [2.568, 1.439, 17.316], [3.598, 5.207, 15.764], [4.05, 6.867, 19.395], [9.746, 5.387, 13.477], [0.614, 6.705, 16.556], [7.644, 10.13, 12.33], [4.182, 8.171, 17.985], [4.15, 4.402, 18.978], [2.84, 7.076, 13.722], [2.494, 4.019, 17.031], [6.856, 6.791, 15.551], [1.151, 7.75, 13.623], [7.201, 4.631, 16.12], [3.359, 6.471, 17.088], [9.582, 9.039, 14.301], [9.079, 8.023, 17.194], [2.084, 5.433, 14.624], [9.175, 2.175, 15.725], [5.948, 5.827, 18.988], [7.571, 9.797, 18.275], [6.336, 6.277, 13.885], [8.559, 10.186, 14.43]]}, "structure_after_r2SCAN": {"cell_angstrom": [10.5, 10.5, 28.0], "elements": "Si O Si O O O O O O Si O O Si O O O Si O O O Si O O O Si O O O O O Si O Si Si Si Si Si Si O O O O O Si Si O O O Si O O Si O Si Si O O Si O Si O O O O Si O O O O O Si O O O O Hf O O O O Hf O O Hf O Hf Hf O O O O O Hf O Hf O Hf O Hf Hf Hf O Hf O Hf O Hf O Hf O O Hf O O Hf O Hf O O O O O O Hf Hf Hf Hf O O O O Hf O O O O O O O O O Hf O O O Ti O O O O Ti O Ti O O O Ti O O O O Be Ti O Ti Be", "tags": "1101011001111011100000001111101011110001110010010010100110011011100100011222211212221212111121121112121222112221121122111211122112222222111122121111111111111111111111", "positions_angstrom": [[9.807, 4.877, 11.875], [8.248, 4.581, 11.425], [9.562, 9.841, 6.313], [10.198, 8.203, 11.617], [8.583, 8.67, 5.705], [0.243, 3.545, 11.899], [2.897, 4.244, 11.62], [3.155, 3.699, 7.868], [9.185, 4.072, 5.608], [3.877, 5.477, 11.234], [1.912, 10.39, 9.955], [2.191, 1.827, 11.761], [7.923, 7.464, 9.313], [2.905, 9.26, 7.601], [4.078, 8.95, 9.872], [6.19, 3.602, 9.864], [2.589, 9.087, 9.214], [1.441, 1.63, 7.304], [7.373, 2.01, 5.788], [2.531, 6.176, 7.318], [7.741, 3.559, 6.239], [5.068, 5.57, 7.598], [2.299, 7.861, 5.377], [6.284, 1.317, 8.059], [2.015, 0.262, 11.55], [1.392, 3.07, 9.621], [0.809, 10.26, 12.469], [7.203, 6.066, 9.651], [5.581, 0.45, 10.934], [8.574, 0.166, 7.33], [7.201, 8.705, 11.927], [7.752, 3.458, 7.895], [4.646, 9.657, 11.224], [7.006, 2.47, 9.008], [6.829, 4.873, 10.66], [6.973, 1.043, 11.587], [7.122, 0.737, 6.803], [2.515, 6.272, 5.7], [0.587, 4.054, 7.324], [3.356, 10.041, 12.118], [6.711, 1.983, 12.848], [5.518, 5.345, 11.589], [2.121, 0.061, 5.4], [1.067, 1.28, 5.735], [0.18, 7.352, 10.318], [4.037, 5.784, 5.224], [10.129, 0.573, 5.4], [0.162, 5.809, 10.828], [3.575, 5.255, 8.152], [0.416, 9.106, 6.825], [5.152, 4.06, 15.849], [7.108, 8.424, 6.404], [1.575, 7.861, 9.642], [5.492, 5.781, 6.037], [1.964, 9.177, 6.275], [7.522, 8.584, 10.374], [5.574, 8.663, 12.106], [1.657, 3.068, 8.04], [7.347, 8.009, 7.963], [1.678, 3.233, 11.208], [9.528, 7.408, 9.186], [6.373, 9.893, 6.244], [3.364, 6.836, 11.938], [3.647, 5.685, 9.67], [0.217, 8.861, 13.02], [0.985, 2.749, 5.026], [1.237, 5.369, 5.152], [7.737, 1.67, 10.257], [6.233, 7.219, 5.771], [6.572, 4.59, 5.711], [0.334, 4.105, 5.723], [7.657, 7.43, 12.772], [1.575, 10.22, 15.266], [2.624, 8.271, 20.958], [0.86, 3.337, 22.773], [4.372, 7.157, 21.244], [6.118, 5.751, 20.759], [0.944, 1.701, 19.084], [4.761, 1.087, 14.702], [7.877, 0.53, 22.71], [4.438, 2.948, 17.485], [4.368, 3.341, 22.771], [0.867, 0.528, 22.715], [4.366, 1.906, 21.246], [8.884, 1.278, 14.48], [0.872, 7.154, 21.251], [9.819, 6.332, 18.177], [7.864, 3.34, 22.769], [6.758, 4.691, 17.722], [1.016, 6.988, 19.077], [2.728, 9.087, 17.202], [6.089, 7.454, 17.692], [9.615, 4.49, 22.346], [7.077, 4.782, 14.054], [6.078, 0.45, 18.594], [2.611, 0.494, 20.761], [9.402, 0.564, 18.616], [4.332, 9.647, 19.068], [0.278, 5.336, 15.063], [2.614, 4.489, 22.346], [2.497, 0.168, 18.686], [6.116, 3.022, 20.951], [6.733, 1.543, 14.832], [4.365, 5.781, 22.712], [0.862, 1.904, 21.244], [4.379, 8.589, 22.773], [0.705, 8.823, 16.367], [0.224, 3.383, 15.484], [6.117, 4.491, 22.34], [7.872, 8.59, 22.77], [6.123, 8.274, 20.949], [7.359, 8.593, 16.494], [9.83, 1.657, 17.014], [9.615, 5.75, 20.765], [2.601, 5.606, 18.552], [3.775, 8.577, 14.489], [9.625, 9.742, 22.342], [9.626, 8.272, 20.957], [4.632, 6.16, 14.213], [7.9, 3.039, 15.776], [0.582, 9.846, 18.156], [0.877, 8.587, 22.778], [5.969, 1.692, 17.033], [3.565, 10.268, 15.46], [1.02, 2.82, 17.296], [7.868, 1.906, 21.24], [6.125, 9.739, 22.341], [7.957, 6.624, 19.111], [0.664, 4.56, 18.258], [6.12, 0.497, 20.759], [7.863, 5.782, 22.718], [7.872, 7.157, 21.245], [4.369, 0.53, 22.714], [2.614, 3.018, 20.961], [9.621, 0.497, 20.754], [2.609, 5.746, 20.763], [7.308, 10.017, 15.066], [5.326, 9.587, 16.775], [4.368, 1.691, 19.132], [9.116, 5.376, 16.424], [0.866, 5.779, 22.723], [2.624, 9.74, 22.346], [7.783, 1.64, 19.174], [9.614, 3.024, 20.952], [2.799, 1.477, 17.114], [3.783, 5.244, 15.611], [4.245, 6.958, 19.2], [9.843, 5.498, 13.367], [0.825, 6.775, 16.431], [7.764, 10.213, 12.272], [4.367, 8.27, 17.8], [4.35, 4.492, 18.782], [3.001, 7.19, 13.67], [2.708, 4.072, 16.858], [7.02, 6.868, 15.427], [1.25, 7.808, 13.711], [7.408, 4.736, 15.952], [3.574, 6.54, 16.896], [9.687, 9.12, 14.242], [9.277, 8.106, 17.015], [2.267, 5.502, 14.487], [9.376, 2.278, 15.544], [6.149, 5.937, 18.802], [7.781, 9.882, 18.1], [6.476, 6.376, 13.772], [8.692, 10.305, 14.284]]}, "run_times": ["melt and quench of 2 cells with the learned potential PET-MAD, 64 runs (166 atoms): 2,324 to 5,666 s each on 4 vCPUs (AMD EPYC, Intel Xeon).", "r²SCAN relaxation, 128 runs (166 atoms): 115 to 806 s each on 16 vCPUs (AMD EPYC, Intel Xeon).", "HSE06 single point, 4 runs (166 atoms): 637 to 804 s each on 16 vCPUs (AMD EPYC, Intel Xeon)."]}